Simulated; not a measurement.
{"formula": "Bi2S3", "space_group": "Pnma", "property": "the electronic and static permittivities, Born charges and optical vibrations at Γ", "method": {"name": "the dielectric response, starting from the crystal as relaxed in PBE+D3", "program": "our DFT code", "run_in": "PBE+D3", "as_run": ["Our DFT code calculated the response to a field and the vibrations at Γ by perturbation theory in PBE+D3, for the relaxed crystal. The k-mesh may be coarse for the vibrations. It wasn't refined further, since a small error in their forces would change the static permittivity by under 4%."], "by_quantity": ["birefringence: PBE+D3, of the electrons alone, at long wavelengths; in size", "refractive index: PBE+D3, of the electrons alone, at long wavelengths"], "in_general": "Perturbation theory gives the electronic permittivity and, except in most magnets, the Born charges. Where it can't take the ground state's functional, another stands in. Harmonic vibrations give the ions' part. Against measurements, r²SCAN's electronic permittivity was typically 5% off (HSE06's 2%), at worst 31% high or 66% low, and the top frequency 3%. Across 120 crystals, r²SCAN's static permittivity was typically 4% off below 20, and 21% above. Our DFT code gives the electrons' response and force constants. A repeat uses VASP. Our own scripts take slopes where runs give only forces or Berry phases, impose symmetry and sum rules, find the modes, and apply Gonze and Lee's formulas."}, "caution": "Some of these results are doubtful; see the notes after them.", "structure": {"cell": {"a": 11.134, "b": 3.98, "c": 10.966}, "sites": [["Bi", "4c", 0.0053, 0.25, 0.1751], ["Bi", "4c", 0.3334, 0.25, 0.9684], ["S", "4c", 0.0505, 0.25, 0.6295], ["S", "4c", 0.2184, 0.25, 0.3044], ["S", "4c", 0.3776, 0.25, 0.5576]], "relaxed_in": "PBE+D3", "starting_structure": "a measured one from the Crystallography Open Database"}, "values": {"electronic_permittivity": 14.9, "static_permittivity": 67.6, "refractive_index": 3.86, "birefringence": 0.397, "lowest_optical_vibration_at_Γ_in_cm⁻¹": 24, "highest_vibration_at_Γ_without_the_longitudinal_shift_in_cm⁻¹": 291, "highest_vibration_at_Γ_with_the_longitudinal_shift_in_cm⁻¹": 291}, "notes_on_the_results": {"notes": ["Our DFT code calculated the response to a field and the vibrations at Γ by perturbation theory in PBE+D3, for the relaxed crystal. The k-mesh may be coarse for the vibrations. It wasn't refined further, since a small error in their forces would change the static permittivity by under 4%.", "Electronic permittivity ε∞, with the ions held: 12.97 along a, 15.74 along b and 15.99 along c, with a mean of 14.90. Well below the gap and above the vibrations, the mean gives a refractive index of 3.860, and the birefringence is 0.397. Light that passes straight through the layers has indices of 3.967 and 3.998, which differ by 0.031. In PBE+D3, whose gaps are usually too narrow, the least direct gap is only 1.29 eV, and spin–orbit coupling is left out, so the index and the figures that follow from it may be far off.", "Born charges in e, as means over directions: Bi1 +5.70 (principal values +4.14, +5.48 and +7.48), Bi2 +5.12 (principal values +4.11, +4.50 and +6.75), S1 −3.69 (principal values −4.54, −4.16 and −2.37), S2 −3.34 (principal values −3.96, −3.55 and −2.52), S3 −3.79 (principal values −4.52, −4.46 and −2.38).", "Static permittivity, with the ions free and the cell held: 29.7 along a, 84.1 along b and 89.1 along c, with a mean of 67.6. For a field straight across the layers it is 29.7. Of the 52.7 that the ions add to the mean, 18.6 comes from the vibration at 114 cm⁻¹ (kinetic energy 81% S and 19% Bi), 10.7 from that at 119 cm⁻¹ (76% S and 24% Bi) and 6.67 from that at 64 cm⁻¹ (81% Bi and 19% S). The lowest vibration that adds 0.1 or more is at 29 cm⁻¹ (92% Bi), and adds 1.27. The polar vibrations' mean frequency, weighted by what each adds and taken over inverse squares, is 81 cm⁻¹.", "Optical vibrations at Γ, without the longitudinal shift, run from 24 to 291 cm⁻¹, and number 57. The lowest one's kinetic energy is 86% Bi and 14% S, and the highest one's 93% S. With the field that a long polar wave brings, the highest frequency in any direction is 291 cm⁻¹."], "on_the_method": {"caveats": ["In PBE+D3, whose gaps are usually too narrow, the least direct gap is only 1.29 eV, and spin–orbit coupling is left out, so the index and the figures that follow from it may be far off."]}}, "run_times": {"this_calculation": ["Our DFT code, PBE+D3 DFPT Γ-point phonons, permittivity and Born charges with their ground state (20 atoms, 48 k-points, 256-point k-mesh for the field's response in a reduced basis): 11 min on 16 vCPUs (Intel Xeon).", "Our DFT code, PBE+D3 DFPT permittivity and Born charges with their ground state (20 atoms, 216 k-points, 864-point k-mesh for the field's response in a reduced basis): 17 min on 16 vCPUs (Intel Xeon).", "Together these used 7.5 vCPU-hours."]}}